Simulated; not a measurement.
{"formula": "NaAl5Ti2O12", "space_group": "Pbam", "property": "electric field gradients and quadrupole couplings", "method": {"name": "r²SCAN", "program": "dft", "known_error": "In our tests on 74 crystals, 83 quadrupole couplings of various elements lay typically 10% from the measured ones, and within 25% four times in five, though small ones can be far off."}, "notes": ["The gradients are for atoms at rest. Vzz is the tensor's principal value of largest size. A coupling is the size of eQVzz/h, for the isotope's tabulated quadrupole moment Q (Stone, IAEA, INDC(NDS)-0833, 2021). A site's number counts its element's sites in the structure's order.", "The remaining notes are on the crystal's structure and ground state.", "In a wide-gap oxide of Ti, V, Nb, Ta, Mo or W, the gap in r²SCAN is typically 0 to 15% below the measured edge of absorption, by our tests."], "caution": "Some of these results are doubtful; see the notes after them.", "structure": {"cell": {"a": 9.074, "b": 15.354, "c": 2.915}, "sites": [["Na", "2a", 0, 0, 0], ["Al", "2d", 0, 0.5, 0.5], ["Al", "4g", 0.1877, 0.3533, 0], ["Al", "4h", 0.0137, 0.8014, 0.5], ["Ti", "4g", 0.2328, 0.6428, 0], ["O", "4g", 0.1077, 0.5506, 0], ["O", "4g", 0.1051, 0.2472, 0], ["O", "4g", 0.1175, 0.8521, 0], ["O", "4h", 0.141, 0.7049, 0.5], ["O", "4h", 0.1317, 0.4058, 0.5], ["O", "4h", 0.131, 0.1053, 0.5]], "relaxed_in": "r²SCAN", "starting_structure": "a measured one from the Crystallography Open Database"}, "values": {"sites": {"Na": {"Vzz_1e21_V_per_m2": -1.58, "asymmetry": 0.4, "isotope": "23Na", "quadrupole_coupling_size_MHz": 3.97, "highest_NQR_line_MHz": 2.04}, "Al1": {"Vzz_1e21_V_per_m2": 0.99, "asymmetry": 0.99, "isotope": "27Al", "quadrupole_coupling_size_MHz": 3.49, "highest_NQR_line_MHz": 0.925}, "Al2": {"Vzz_1e21_V_per_m2": 1.05, "asymmetry": 0.39, "Vzz_axis": "at 59° to its shortest bond (to O)", "isotope": "27Al", "quadrupole_coupling_size_MHz": 3.71, "highest_NQR_line_MHz": 1.08}, "Al3": {"Vzz_1e21_V_per_m2": 0.61, "asymmetry": 0.76, "Vzz_axis": "at 75° to its shortest bond (to O)", "isotope": "27Al", "quadrupole_coupling_size_MHz": 2.16, "highest_NQR_line_MHz": 0.595}, "Ti": {"Vzz_1e21_V_per_m2": 1.47, "asymmetry": 0.13, "isotope": "49Ti", "quadrupole_coupling_size_MHz": 8.8, "highest_NQR_line_MHz": 1.88}, "O1": {"Vzz_1e21_V_per_m2": -2.75, "asymmetry": 0.27, "isotope": "17O", "quadrupole_coupling_size_MHz": 1.7, "highest_NQR_line_MHz": 0.503}, "O2": {"Vzz_1e21_V_per_m2": -1.93, "asymmetry": 0.87, "isotope": "17O", "quadrupole_coupling_size_MHz": 1.19, "highest_NQR_line_MHz": 0.323}, "O3": {"Vzz_1e21_V_per_m2": -3.67, "asymmetry": 0.03, "isotope": "17O", "quadrupole_coupling_size_MHz": 2.27, "highest_NQR_line_MHz": 0.681}, "O4": {"Vzz_1e21_V_per_m2": -3.24, "asymmetry": 0.68, "isotope": "17O", "quadrupole_coupling_size_MHz": 2.01, "highest_NQR_line_MHz": 0.56}, "O5": {"Vzz_1e21_V_per_m2": -5.35, "asymmetry": 0.32, "isotope": "17O", "quadrupole_coupling_size_MHz": 3.31, "highest_NQR_line_MHz": 0.974}, "O6": {"Vzz_1e21_V_per_m2": -0.81, "asymmetry": 0.15, "isotope": "17O", "quadrupole_coupling_size_MHz": 0.504, "highest_NQR_line_MHz": 0.151}}}, "ground_state": {"method": "r²SCAN", "program": "dft", "energy_above_hull_meV_per_atom": 0, "magnetic_order": "none"}, "notes_on_the_results": {"notes": ["By Löwdin's projections, Al1's p orbital along the axis of Vzz holds 0.41 electrons, and the two across it 0.42 each on average; Al2's p orbital along the axis of Vzz holds 0.39 electrons, and the two across it 0.39 each on average; Al3's p orbital along the axis of Vzz holds 0.41 electrons, and the two across it 0.43 each on average. These counts move charge from anions to cations, so they compare only between sites with like neighbours, and to about 0.03 electron. In our tests an imbalance of under 0.2 electron followed the gradient poorly.", "Where the asymmetry is near 1, Vzz's sign and axis say little."]}, "run_times": {"this_property": ["r²SCAN single point with electric field gradients (40 atoms, 108 k-points): 11 s on 16 vCPUs (AMD EPYC).", "r²SCAN single point (40 atoms, 108 k-points): 21 s on 16 vCPUs (AMD EPYC).", "Together these used 8.5 vCPU-minutes."]}}